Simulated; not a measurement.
{"formula": "Sr2Ca2Bi2Se", "space_group": "I4/mmm", "property": "band gap", "method": {"name": "HSE06, without phonons or spin–orbit coupling, but for the values that name the coupling", "program": "dft", "known_error": "In our tests on 56 compounds of Tl, Pb or Bi, HSE06 without spin–orbit coupling missed the measured gap by 0.5 eV on average, and was usually too wide."}, "notes": ["The change that spin–orbit coupling makes to the gap is from HSE06 made self-consistent with it.", "The gap with the coupling is the one to compare with measurement.", "In our tests on 16 gaps under 4 eV, HSE06 with the coupling was 0.2 eV narrower than measured on average, and it can be 1 eV narrower in an ionic crystal.", "The remaining notes are on the crystal's structure and ground state.", "The ground state's two gaps alone don't show whether spin–orbit coupling has inverted the bands."], "caution": "Some of these results are doubtful; see the notes after them.", "values": {"band_gap_eV": 0.95, "gap_type": "direct", "valence_top_at": "Γ", "conduction_bottom_at": "Γ", "least_direct_gap_eV": 0.95, "band_gap_with_spin_orbit_eV": 0.47, "least_direct_gap_with_spin_orbit_eV": 0.47}, "structure": {"cell": {"a": 5.328, "c": 17.425}, "sites": [["Sr", "4e", 0, 0, 0.1771], ["Ca", "4c", 0, 0.5, 0], ["Bi", "4e", 0, 0, 0.3696], ["Se", "2a", 0, 0, 0]], "relaxed_in": "r²SCAN+rVV10", "starting_structure": "a calculated one from the Alexandria database"}, "ground_state": {"method": "r²SCAN+rVV10", "program": "dft", "energy_above_hull_meV_per_atom": 77, "band_gap_eV": 0.96, "band_gap_with_spin_orbit_eV": 0.54, "magnetic_order": "none"}, "notes_on_the_results": {"notes": ["In so narrow a gap the coupling may have inverted the bands, which this calculation doesn't check."]}, "run_times": {"this_property": ["HSE06 single point with band energies (7 atoms, 75 k-points, bands at 1 k-point): 22 s on 16 vCPUs (Intel Xeon).", "HSE06+SOC single point (7 atoms, 75 k-points): 3.7 min on 16 vCPUs (Intel Xeon).", "Together these used 65 vCPU-minutes."]}}